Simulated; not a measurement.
{"step": "H2* → 2 H*", "covered_by": "Ta*, 22 in the cell, or 15.8 a nm²", "face": "Al₃Ta(110)", "about": "Part of a network of reactions for the thermal atomic layer deposition of Al3Ta on itself. The slab was cut from the crystal at rev-vdW-DF2's lattice (a = 3.846, c = 8.550 Å), and is 8.1 Å thick, with its lowest 57% of atoms held and Al outermost. In rev-vdW-DF2 it had the lowest surface energy of 23 endings of 9 low-index faces that aren't polar, each in its smallest cell, at chemical potentials midway between those of the film's equilibria with its two neighbouring solids. In rev-vdW-DF2's tests of this slab with Cl, CO and an adatom, a finer k-mesh than the energies' moved an energy of adsorption by up to 0.01 eV (0.7%), a wider cell (where the site was the same) by 0.01 eV (0.6%), and more held layers by 0.04 eV (2.3%), where the percentages are of those energies' mean size.", "method": "Plane-wave PAW DFT in our DFT code. rev-vdW-DF2 made the structures and vibrations, from starts that learned potentials proposed, and r²SCAN+rVV10, optB88-vdW and RPBE are single points on those structures. optB88-vdW is close kin to rev-vdW-DF2, so their agreement shows little. RPBE has no dispersion, so it binds large fragments too weakly, to the slab and to each other. A star marks what is adsorbed. Energies are electronic, with no zero-point energy unless they say so. PET-MAD ran with D3 dispersion. The slab is Al66Ta18, with its lowest 48 atoms held, in a cell of 1.40 nm² by 25 Å, with a dipole correction. Its k-mesh is 2×2 shifted for structures and 3×3 for energies, which are extrapolated from a Gaussian smearing of 0.2 eV. Each energy had a search for lower electronic states. rev-vdW-DF2's also tested for a magnet, and the other methods have spin only where it found one. In a bond or a structure the slab's atoms are marked (s) and the layer's (l), and z is from the slab's highest atom under the layer alone. Atoms count as bonded within 1.22 times the sum of their covalent radii plus 0.1 Å, and hollows of different stacking aren't told apart. Wavenumbers are with the slab held still, so by the reduced mass the stretch of a bond to one of its atoms is too low, by up to about half where that atom is much the lighter. The layer is held still too, so the stretch of a heavy atom's bond to one of its light atoms can be several times too low. The layer serves as the surface. Its atoms stay near their places in the lowest arrangement found in which all touch the slab, and none of the slab's moves by over about 1.8 Å. Each energy is taken against that layer alone. Whatever the equation names is added to the whole layer. Whether such a layer would form, or last at a process's temperature, isn't tested here. Each reactant and product is at its lowest found, in a cell of its own with the whole layer.", "the_layer_alone_in_rev-vdW-DF2": {"copies_by_their_bonds": {"Ta to 1 Al": 10, "Ta to 5 Al": 6, "Ta to 4 Al and 1 Ta": 6}, "contacts_of_bonding_length_between_copies": {"Ta–Ta": 61}}, "search": "The learned potential PET-MAD began 18 scans and 40 guesses with the bonds half made, and refined the lowest. DFT tried 3 of its lowest paths, and a lower one may exist. Moves between sites are taken to be faster than the step.", "known_errors": ["Against 15 barriers of small molecules on Ru, Rh, Ir and NiAl, derived from measurements (three are those of functionals that match molecular beams, one of them RPBE), the mean absolute error was 0.41 eV (46% of the mean size) in rev-vdW-DF2, 0.50 (55%) in r²SCAN+rVV10, 0.35 (39%) in optB88-vdW and 0.16 (18%) in RPBE. On average rev-vdW-DF2 put the 7 from the gas 0.56 eV (77%) too low, the 5 splittings on the surface 0.29 eV (31%) too low and the 3 recombinations 0.28 eV (22%) too high. In rev-vdW-DF2, 29 differences between them of over 0.2 eV (0.87 on average) were 58% off, and 86% had the right sign. So rev-vdW-DF2 missed our pass mark (0.2 eV and 25%, with differences under 50% off and 85% right in sign). RPBE met it. Trends between faces are barely tested. No measured case had a halogen, a precursor or a large ligand, or was on Mo or a silicide.", "That check is of clean faces. Among spectators only two values were checked, water's binding among O on Ru and CO's barrier to burning among O on Rh (with 0.44 of a layer, against the measured 0.5), and the mean absolute error was 0.18 eV (20% of the mean size) in rev-vdW-DF2, 0.33 (37%) in r²SCAN+rVV10, 0.18 (21%) in optB88-vdW and 0.27 (30%) in RPBE. These are too few for a pass.", "A lower arrangement may exist. A fragment that is no step's reactant has seldom had such a start.", "Of 161 random states and tops on covered faces, a search twice as long from another seed found one lower by over 0.1 eV for 29 (18%), by 1.12 eV at most, and only a higher one for 25. It found one for 1 of the 2 that had none.", "In 14 random cases with no spin in the narrower cells, VASP's r²SCAN+rVV10 gave the saddles' heights over their two ends within 0.008 eV of this program's on average (1.0% of their mean size), and 0.04 eV at worst."], "outcome": "The top is a saddle that was converged on DFT's forces, with a negative curvature along its mode. DFT relaxations from its two sides gave the structures before and after it. Those could stop at 0.05 eV/Å, so either may be a shelf and no true minimum.", "top_above_the_reactants_eV": {"covered": {"rev-vdW-DF2": 0.02, "r²SCAN+rVV10": 0.0, "optB88-vdW": 0.04, "RPBE": 0.05, "range": "0.05 eV, of values near zero (0.04 eV without RPBE)"}, "clean": {"rev-vdW-DF2": 1.0, "r²SCAN+rVV10": 1.01, "optB88-vdW": 1.03, "RPBE": 1.08}}, "top_above_the_free_molecule_eV": {"covered": {"rev-vdW-DF2": -0.37, "r²SCAN+rVV10": -0.48, "optB88-vdW": -0.34, "RPBE": -0.17, "range": "0.31 eV, 91% of their mean size (0.14 eV without RPBE)", "signs": "agree"}, "clean": {"rev-vdW-DF2": 0.94, "r²SCAN+rVV10": 0.95, "optB88-vdW": 0.96, "RPBE": 1.09}}, "top_above_the_products_eV": {"covered": {"rev-vdW-DF2": 1.85, "r²SCAN+rVV10": 2.07, "optB88-vdW": 1.87, "RPBE": 1.93, "range": "0.22 eV, 11% of their mean size (0.22 eV without RPBE)"}, "clean": {"rev-vdW-DF2": 0.82, "r²SCAN+rVV10": 0.85, "optB88-vdW": 0.86, "RPBE": 0.8}}, "reaction_energy_eV": {"covered": {"rev-vdW-DF2": -1.82, "r²SCAN+rVV10": -2.07, "optB88-vdW": -1.82, "RPBE": -1.88, "range": "0.25 eV, 13% of their mean size (0.25 eV without RPBE)", "signs": "agree"}, "clean": {"rev-vdW-DF2": 0.18, "r²SCAN+rVV10": 0.15, "optB88-vdW": 0.17, "RPBE": 0.28}}, "rise_of_the_top_from_the_clean_face_eV": {"rev-vdW-DF2": -1.31, "r²SCAN+rVV10": -1.43, "optB88-vdW": -1.29, "RPBE": -1.25, "range": "0.18 eV, 14% of their mean size (0.14 eV without RPBE)", "signs": "agree"}, "rates": {"about": "By transition-state theory, at kT/h over the highest in free energy of the top and the two sides, with no tunnelling, diffusion or count of equivalent paths. Where two fragments meet, a constant is per site, and is to be multiplied by both coverages. The adsorbate's atoms vibrate harmonically on a rigid slab, with imaginary modes and those under 50 cm⁻¹ raised to that, which understates the entropy of what is loosely bound. They leave out the layer's own vibrations and the entropy of its arrangements.", "°C": [200, 300, 400], "forward": {"rev-vdW-DF2_zero_point_change_to_the_top_eV": -0.06, "rev-vdW-DF2_prefactor_over_the_top_at_300_°C_per_s": "2.6e+12", "log10_rate_constant_per_s": {"rev-vdW-DF2": [12.8, 12.7, 12.7], "r²SCAN+rVV10": [13.0, 12.9, 12.8], "optB88-vdW": [12.6, 12.6, 12.5], "RPBE": [12.6, 12.5, 12.5], "range": [0.4, 0.4, 0.3], "range_without_RPBE": [0.4, 0.3, 0.3]}}, "backward": {"rev-vdW-DF2_zero_point_change_to_the_top_eV": -0.05, "rev-vdW-DF2_prefactor_over_the_top_at_300_°C_per_s": "1.6e+13", "log10_rate_constant_per_s": {"rev-vdW-DF2": [-6.1, -2.6, -0.2], "r²SCAN+rVV10": [-8.5, -4.6, -1.9], "optB88-vdW": [-6.3, -2.8, -0.4], "RPBE": [-6.9, -3.3, -0.8], "range": [2.4, 2.0, 1.7], "range_without_RPBE": [2.4, 2.0, 1.7]}}, "from_the_gas": {"about": "Of an ideal gas that is trapped at every collision, and then either leaves or takes this step, on 15 sites a nm².", "collisions_per_site_and_s_at_10_Pa": [57000.0, 52000.0, 48000.0], "log10_chance_per_collision": {"rev-vdW-DF2": [0.0, 0.0, 0.0], "r²SCAN+rVV10": [0.0, 0.0, 0.0], "optB88-vdW": [0.0, 0.0, -0.1], "RPBE": [-0.3, -0.5, -0.7], "range": [0.3, 0.5, 0.7], "range_without_RPBE": [0.0, 0.0, 0.1]}}}, "in_rev-vdW-DF2": {"apart": {"H2*": "H to 1 Ta (×2)", "H*": "H to 2 Ta"}, "along_the_path": {"before": {"eV_against_the_top_on_the_structures_mesh": -0.02, "parting_H1–H2_Å": 0.81, "bonded": "H to 1 Ta (×2)"}, "top": {"eV_against_the_top_on_the_structures_mesh": 0.0, "parting_H1–H2_Å": 0.95, "bonded": "H to 1 Ta (×2)"}, "after": {"eV_against_the_top_on_the_structures_mesh": -1.25, "parting_H1–H2_Å": 3.09, "bonded": "H to 2 Ta (×2)"}}, "at_the_top": {"bonds_to_the_slab_Å": {"H1–Ta(l)": [1.94], "H2–Ta(l)": [1.95]}, "own_bonds_Å": {"H1–H2": 0.95}, "bader_charge_e": -0.34, "bader_charges_e": {"H1": -0.23, "H2": -0.11}, "work_function_eV": {"the_layer_alone": 4.0, "with_it": 4.08}, "wavenumbers_cm-1": "303i 258 696 758 1523 1798", "structure_Å": "H1 0.00 0.00 4.31; H2 0.28 0.67 3.70; Ta(l) -0.94 -0.46 2.69"}}, "notes": ["H2* is bound differently on the clean face (no bond to the slab), so the two faces' values are of unlike states."], "doubts": ["Some of these results are doubtful; see the notes after them."], "notes_on_the_results": {"doubts": ["In rev-vdW-DF2 2 of 4 starts of H2* didn't stay as they were. The lowest of those became 2 H*, 1.79 eV below the given state, which may be short-lived.", "On PET-MAD 38 of 40 starts of H2* broke up, so it may split as it lands. Its state is only the lowest that stayed whole."]}, "run_times": ["a search for a fragment's layers with the learned potential PET-MAD (114 atoms): 4,065 s on 16 vCPUs (AMD EPYC).", "anneals by molecular dynamics, and relaxations with a learned potential, and not DFT (106 atoms): 94 s on one shared H100.", "relaxations with a learned potential, and not DFT (106 atoms): 1 s on one shared H100.", "rev-vdW-DF2 relaxation of a slab in our DFT code, 5 runs (106 atoms): 286 to 581 s each on 16 vCPUs (AMD EPYC, Intel Xeon).", "rev-vdW-DF2 single point on a slab in our DFT code, with a search for lower electronic states, 3 runs (106 to 108 atoms): 127 to 649 s each on 16 vCPUs (AMD EPYC, Intel Xeon).", "a search for a fragment's poses with the learned potential PET-MAD (108 atoms): 774 s on 16 vCPUs (Intel Xeon).", "a search for a step's saddles with the learned potential PET-MAD (108 atoms): 766 s on 16 vCPUs (AMD EPYC).", "rev-vdW-DF2 search for a saddle and its ends in our DFT code, with the learned potential PET-MAD choosing the steps (108 atoms): 4,661 s on 16 vCPUs (Intel Xeon).", "r²SCAN+rVV10 single point on a slab in our DFT code, with a search for lower electronic states, 2 runs (106 to 108 atoms): 286 to 377 s each on 16 vCPUs (AMD EPYC).", "optB88-vdW single point on a slab in our DFT code, with a search for lower electronic states, 2 runs (106 to 108 atoms): 144 to 370 s each on 16 vCPUs (AMD EPYC, Intel Xeon).", "RPBE single point on a slab in our DFT code, with a search for lower electronic states, 2 runs (106 to 108 atoms): 93 to 258 s each on 16 vCPUs (AMD EPYC, Intel Xeon).", "rev-vdW-DF2 force constants of an adsorbate by finite differences in our DFT code (108 atoms): 259 s on 16 vCPUs (AMD EPYC)."]}